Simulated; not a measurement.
{"formula": "AgSbF6", "space_group": "Ia-3", "property": "point defect", "of": {"defect": "Ni on Sb's site"}, "method": {"name": "HSE06 supercell at one k-point, with the atoms held where r²SCAN left them after a search in PBEsol, and corrected for its size", "program": "VASP 6.6.1, with our DFT code for the band gap and the permittivities, and pydefect 0.10.1 for the correction", "known_error": "Twelve levels of V to Ni in five semiconductors, none an oxide or halide, lay 0.2 eV too near the valence band on average and up to 0.75; it binds localised holes less deeply than our study in r²SCAN, by up to 2 eV in the widest gaps."}, "notes": ["The remaining notes are on the crystal's structure and ground state.", "r²SCAN puts Cu's and Ag's filled d levels too high, so such a compound's gap is typically 1 to 2 eV too narrow, and can close.", "With spin–orbit coupling a gap in r²SCAN is usually too narrow, so it needn't be nearer the real one than the gap without."], "caution": "Some of these results are doubtful; see the notes after them.", "structure": {"cell": {"a": 9.72}, "sites": [["Ag", "8a", 0, 0, 0], ["Sb", "8b", 0.25, 0.25, 0.25], ["F", "48e", 0.1039, 0.1361, 0.3118]], "relaxed_in": "r²SCAN", "starting_structure": "a measured one from the Crystallography Open Database"}, "values": {"stable_charges": null, "transition_levels": null}, "ground_state": {"method": "r²SCAN", "program": "our DFT code", "energy_above_hull_meV_per_atom": 0, "magnetic_order": "none"}, "notes_on_the_results": {"notes": ["Charges from −1 to −3 were calculated, in a supercell of 64 atoms whose images lie 9.7 Å apart. There, at one mean-value k-point, away from Γ, VASP relaxed 16 defect structures with PBEsol, and then, with r²SCAN, the best at each charge that the defect held. A relaxation stops, often at its first step in the second functional, once it is predicted to gain under 4 meV more in the first or 8 meV in the second, and that gain is counted. One that runs out of steps may have up to 50 meV left. The size correction (after Kumagai and Oba) uses a static permittivity taken as 10.2. In our DFT code's perturbation theory with r²SCAN a polar vibration is too near zero in frequency to fix the permittivity, and that vibration is taken as real and very soft.", "VASP then ran HSE06 on four of the defect's structures and on the perfect cell, with the atoms held. Those are the states that were stable in r²SCAN or might become so, with any other spin that lay lowest in PBEsol but that neither of the two could hold, and the hybrid hasn't tested any other charge. The valence-band top is the perfect cell's highest level, moved by r²SCAN's step from its k-point to the true top, and the gap of 3.7 eV is HSE06's by our DFT code. These values leave out spin–orbit coupling, which narrows the ground state's gap by 0.15 eV.", "Its levels in HSE06 aren't settled, since not every run finished soundly.", "Counting from the valence-band top, the study from r²SCAN's energies, in the same gap, has (0/−1) at 1.11 eV; (−1/−2) at 2.46 eV; (−2/−3) at 3.52 eV. That study's energy at a charge of 0 isn't plain r²SCAN's, whose self-interaction tends to spread a carrier. The trapped hole's energy is taken from its orbital, as calculated in the same structure without that carrier.", "These further numbers aren't settled. By HSE06's own states, at −1, −2 and −3, (−1/−2) lies 1.61 eV above the valence-band top, and (−2/−3) lies 0.57 eV below the conduction-band bottom.", "The remaining notes are on the crystal's structure and ground state.", "Learned potentials relaxed some other structures of this formula and put them higher, and DFT didn't calculate them, so one may still be lower.", "The ground state's band edges weren't searched for again with spin–orbit coupling, so its gap with that may be too wide."]}, "run_times": {"this_property": ["Our DFT code, r²SCAN single point (32 atoms, 5×5×5 k-mesh): 13 s on 16 vCPUs (Intel Xeon).", "Our DFT code, HSE06 single point (32 atoms, 3×3×3 k-mesh): 46 s on 16 vCPUs (Intel Xeon).", "Our DFT code, r²SCAN single point with band energies (32 atoms, 4×4×4 k-mesh, bands at 4 k-points): 21 s on 4 vCPUs (Intel Xeon).", "Our DFT code, r²SCAN DFPT Γ-point phonons, permittivity and Born charges with their ground state (32 atoms, 32 k-points, further k-points of its own for the field's response): 2.2 min on 16 vCPUs (AMD EPYC).", "pydefect, finite-size charge corrections, 32 runs: 1 to 5 s each on 4 vCPUs, summing to 88 s.", "Its runs, timed or not, include those on the perfect crystal, and the semilocal search for the defect's structures."]}}